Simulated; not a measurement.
{"formula": "Cd2TeSe", "space_group": "P3m1", "property": "surface energy and band edges", "of": {"face": "(1 0 -1 2)", "terminations": ["half a plane of Se, with Cd at 1.21 Å beneath it as cut", "half a plane of Se, with Cd at 0.73 Å beneath it as cut"]}, "method": {"name": "r²SCAN+rVV10 on a slab, with HSE06 for the band edges that are marked so", "program": "dft", "known_error": "In our tests on ten faces, ionisation energies were on average 0.4 eV off in HSE06 and 0.8 in r²SCAN, and up to 1.1 and 1.7 too low (MgO), and seven faces' affinities 0.3 and 0.4 eV off on average, and up to 0.9 and 1.2; the surface energy is untested."}, "notes": ["The band edges are the crystal's own, and leave out the face's states in the gap, which either side may hold.", "The cut leaves half of one plane on each side, and a face that ends in a whole plane can have very different values.", "The cut breaks 4.2 Cd–Se (2.64 to 2.69 Å) and 4.2 Cd–Te (2.78 to 2.83 Å) bonds per nm², for the two new faces together.", "The slab's two sides differ, so its energy and stress are their means, and any pair of numbers is in the order of the terminations.", "The slab is bare and stoichiometric. A learned potential (PET-OMat) chose its cut and starting positions, from which r²SCAN+rVV10 relaxed it, with its middle held. A reconstruction may have been missed.", "The remaining notes are on the crystal's structure and ground state.", "Without spin–orbit coupling, a narrow gap in r²SCAN+rVV10 of a compound of Sb, Te, Hg or Tl can be too wide as well as too narrow.", "With spin–orbit coupling a gap in r²SCAN+rVV10 is usually too narrow, so it needn't be nearer the real one than the gap without."], "caution": "Some of these results are doubtful; see the notes after them.", "values": {"mean_surface_energy_J_per_m2": 0.58, "ionisation_energy_eV": [6.2, 5.74], "electron_affinity_eV": [5.55, 5.1], "ionisation_energy_hse06_eV": [6.46, 5.98], "electron_affinity_hse06_eV": [5.39, 4.91], "filled_surface_states_above_valence_top_eV": 0.51, "mean_tensile_surface_stress_averaged_over_directions_N_per_m": 0.2, "outer_atoms_move_out_from_slab_middle_A": [{"Se": 0.21}, {"Se": 0.08}]}, "structure": {"cell": {"a": 4.459, "c": 7.303}, "sites": [["Cd", "1a", 0, 0, 0], ["Cd", "1b", "1/3", "2/3", 0.4678], ["Te", "1a", 0, 0, 0.613], ["Se", "1b", "1/3", "2/3", 0.1059]], "relaxed_in": "r²SCAN+rVV10", "starting_structure": "a calculated one from the Materials Project", "slab": {"atoms": 64, "thickness_A": 21.2, "surface_cell": {"a": 8.92, "b": 10.63, "gamma": 90.0}}}, "ground_state": {"method": "r²SCAN+rVV10", "program": "dft", "energy_above_hull_meV_per_atom": 21, "magnetic_order": "none"}, "notes_on_the_results": {"notes": ["Relaxing moves Cd atoms by up to 1.4 Å, so the values are of a face that has rearranged, and may no longer end as it was cut.", "The values leave out spin–orbit coupling, which takes the crystal's gap from 0.64 to 0.39 eV, and can move both band edges.", "Another cut of this face gives 0.51 J/m², as the mean of its two sides.", "The remaining notes are on the crystal's structure and ground state.", "Another structure of this formula, one from the Materials Project in space group P-4m2, lies 6 meV per atom below the crystal."]}, "run_times": {"this_property": ["The learned potential PET-OMat, first guess at the structure, which DFT may not use (4 atoms): 10 s on 4 vCPUs (AMD EPYC).", "The learned potential PET-OMat, screening and relaxations of candidate slabs, 3 runs (at most 128 atoms): from 39 s (1 face) to 2.8 min (12 faces) on 16 vCPUs (AMD EPYC), summing to 4.3 min.", "r²SCAN+rVV10 relaxation in a fixed cell, 8 runs (cell with vacuum): from 31 s (16 atoms, 20 k-points, 5 steps) to 6.9 min (64 atoms, 9 k-points, 12 steps) on 16 vCPUs (AMD EPYC), summing to 19 min.", "r²SCAN+rVV10 single point, 17 runs: from 14 s (16 atoms, 28 k-points, cell with vacuum) to 7.1 min (64 atoms, 42 k-points, cell with vacuum) on 16 vCPUs (AMD EPYC), summing to 30 min.", "r²SCAN+rVV10 single point, 4 runs: from 15 s (4 atoms, 256 k-points) to 34 s (8 atoms, 156 k-points) on 4 vCPUs (AMD EPYC), summing to 98 s.", "r²SCAN+rVV10 single point with band energies, 4 runs (cell with vacuum): from 77 s (24 atoms, 28 k-points, bands at 26 k-points) to 4.5 min (64 atoms, 12 k-points, bands at 14 k-points) on 16 vCPUs (AMD EPYC), summing to 12 min.", "r²SCAN+rVV10 single point with band energies, 2 runs (4 atoms, bands at 1 k-point): 7 s (144 k-points) and 8 s (196 k-points) on 4 vCPUs (AMD EPYC).", "HSE06 single point (4 atoms, 144 k-points): 11 s on 16 vCPUs (AMD EPYC).", "HSE06 single point, 2 runs (cell with vacuum): 5.3 min (16 atoms, 12 k-points) and 20 min (28 atoms, 9 k-points) on 16 vCPUs (AMD EPYC).", "HSE06 single point, 2 runs (48 atoms, 4 k-points, cell with vacuum): 38 min each on 32 vCPUs (AMD EPYC).", "Together these used 65 vCPU-hours.", "These runs were for 4 cuts of its faces together."]}}